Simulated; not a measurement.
{"reaction": "GeMe2(OH)2 → GeMe2(OH) + OH", "what": "Loss of OH from dihydroxydimethylgermane as a radical, in the gas", "ligands": {"Me": "methyl", "OH": "hydroxo"}, "about": "Each species is calculated as one uncharged molecule in vacuum, in its lowest form found, whatever its form in a real solid, liquid or vapour. Molecules are chosen to fill series, and some have never been made.", "series": ["Loss of OH from MMe2(OH)2 as a radical, in the gas", "Loss of X from GeMe2X2 as a radical, in the gas", "Loss of OH from Ge(OH)2Z2 as a radical, in the gas", "Loss of OH from Ge(OH)ₙMe₄₋ₙ as a radical, in the gas"], "method": {"program": "The DFT code, in Gaussian basis sets, with all electrons and scalar relativity (X2C).", "structures": "Shapes, conformers and spins were searched with the learned potential OrbMol-v2. The lowest few of each spin were then relaxed in PBE0-D3(BJ), which also gave the harmonic vibrations. That used x2c-TZVPPall on C and H, and the energies' basis on other atoms.", "energies": "Single points on those structures, each with a search for lower electronic states, in x2c-TZVPPall (quadruple zeta from K on) with added diffuse functions, and with no counterpoise correction. Open shells are unrestricted, and so is a singlet where that lowers it. Each species has the spin that is lowest in ωB97M-V, which is the main method. ωB97M(2) is a double hybrid.", "CCSD(T)": "On restricted Hartree–Fock orbitals, in x2c-TZVPPall, plus MP2's change on going to x2c-QZVPPall with added diffuse functions. Hf to Hg instead have cc-pwCVTZ-PP and cc-pwCVQZ-PP, with core potentials. The valence is correlated, with any shells just under it, and the rest is frozen. It isn't extrapolated to a complete basis.", "thermal_terms": "An ideal gas at 1 bar, of rigid rotors with PBE0-D3(BJ)'s unscaled harmonic vibrations. The entropy of modes under about 100 cm⁻¹ is damped by Grimme's formula. Only one conformer counts, so entropies and free energies of floppy molecules are rough. All the methods share these terms, and the spin–orbit shift.", "charges_and_bond_orders": "Intrinsic charges and spin populations come from the DFT code's own form of intrinsic atomic orbitals, and bond orders are Wiberg–Mayer indices in similar orbitals.", "spin_orbit_coupling": "Only degenerate radicals' first-order lowering is counted, from their PBE0 orbitals, or for a free atom from the DFT code's built-in PBE atom."}, "check_against_measurements": "This reaction counts as unchecked, as the check had too few cases like it. On 36 measured main-group bond enthalpies (nearly all to H, halogens or alkyls, and none of them to Ga or In), ωB97M-V is off by a mean of 10 kJ/mol (3.1%), and passes the marks that were set beforehand.", "check_of_the_search": "Of 139 random reactions that were searched again, with 2.5 times the effort and other random starts, 0 of 263 species and 2 of 32 saddles came out over 4 kJ/mol lower. The largest fall in a barrier was 41 kJ/mol (13%). The reaction enthalpies moved by a mean of 0.1 kJ/mol (0.04%). That leaves out 1 whose repeat hadn't ended.", "products_less_reactants": {"enthalpy_at_298_K_kJ_per_mol": {"ωB97M-V": 447.5, "PBE0-D3(BJ)": 435.0, "r²SCAN-D4": 433.1, "ωB97M(2)": 457.2, "CCSD(T)": 456.2}, "agreement": "The 5 values agree on its sign. They span 24 kJ/mol, or 5% of ωB97M-V's.", "its_parts_kJ_per_mol": {"ωB97M-V electronic energy": 460.2, "spin–orbit shift": -0.8, "PBE0-D3(BJ) zero-point energy": -16.8, "heating to 298 K": 4.9}, "PBE0-D3(BJ)_entropy_at_298_K_J_per_mol_K": 164, "ωB97M-V_Gibbs_energy_at_1_bar_kJ_per_mol": {"298 K": 399, "500 K": 365, "700 K": 332}, "D3(BJ)_dispersion's_part_of_PBE0's_value_kJ_per_mol": 3.9}, "the_broken_bond_in_PBE0-D3(BJ)": {"ligand": "OH", "distances_Å": {"Ge–O": 1.782}, "bond_order": 0.78, "relaxed_force_constant_N_per_m": 369, "ligand's_intrinsic_charge_e": -0.45, "ligand's_Bader_charge_e": -0.66, "electronic_energy_to_part_the_unrelaxed_fragments_kJ_per_mol": 452, "their_relaxation_afterwards_kJ_per_mol": {"the rest": -5, "the ligand": 0}}, "ceilings_on_the_rate": {"method": "A rough ceiling, as no path was searched: the equilibrium constant, times the rate at which the two products would rejoin if every collision of hard spheres 5 Å across did so, and at most kT/h. A barrier to rejoining, a change of spin or the need to line up makes the real rate lower, perhaps by powers of ten. It's the forward rate alone, in the high-pressure limit, so a small molecule at a reactor's pressure can be far slower, and a surface far faster. The rates aren't checked against measurements, and an error of 10 kJ/mol changes one 8-fold at 300 °C. The methods share their entropies, whose error can be tenfold too, and isn't in the spread.", "200 °C": {"log10_of_the_rate_per_s": {"ωB97M-V": -30.8, "PBE0-D3(BJ)": -29.4, "r²SCAN-D4": -29.2, "ωB97M(2)": -31.9, "CCSD(T)": -31.8}, "spread_across_methods_in_powers_of_ten": 2.7, "in_ωB97M-V": {"set_by": "the products' parting", "ΔH_kJ_per_mol": 447, "log10_of_the_prefactor_of_exp(−ΔH/RT)_per_s": 18.6}}, "300 °C": {"log10_of_the_rate_per_s": {"ωB97M-V": -22.2, "PBE0-D3(BJ)": -21.1, "r²SCAN-D4": -20.9, "ωB97M(2)": -23.1, "CCSD(T)": -23.0}, "spread_across_methods_in_powers_of_ten": 2.2, "in_ωB97M-V": {"set_by": "the products' parting", "ΔH_kJ_per_mol": 447, "log10_of_the_prefactor_of_exp(−ΔH/RT)_per_s": 18.5}}, "400 °C": {"log10_of_the_rate_per_s": {"ωB97M-V": -16.2, "PBE0-D3(BJ)": -15.2, "r²SCAN-D4": -15.1, "ωB97M(2)": -17.0, "CCSD(T)": -16.9}, "spread_across_methods_in_powers_of_ten": 1.9, "in_ωB97M-V": {"set_by": "the products' parting", "ΔH_kJ_per_mol": 446, "log10_of_the_prefactor_of_exp(−ΔH/RT)_per_s": 18.4}}}, "species": [{"species": "GeMe2(OH)2", "name": "dihydroxydimethylgermane", "formula": "C2H8GeO2", "spin": "singlet", "starts_relaxed": {"by the learned potential": 32, "by DFT, until clearly higher": 2}, "in_PBE0-D3(BJ)": {"bonds_to_the_centre": [{"ligand": "Me", "count": 2, "distances_Å": {"Ge–C": 1.929}, "bond_order": 0.88, "relaxed_force_constant_N_per_m": 275, "ligand's_intrinsic_charge_e": -0.24}, {"ligand": "OH", "count": 2, "distances_Å": {"Ge–O": 1.782}, "bond_order": 0.78, "relaxed_force_constant_N_per_m": 369, "ligand's_intrinsic_charge_e": -0.45}], "angles_degrees": {"C–Ge–C": [117], "C–Ge–O": [104, 112], "O–Ge–O": [108]}, "centre's_charge_e": {"intrinsic": 1.39, "Bader": 2.04}, "dipole_moment_D": 0.78, "highest_filled_level_eV": -8.17, "orbital_gap_eV": 7.74, "zero_point_energy_kJ_per_mol": 264.9, "entropy_at_298_K_J_per_mol_K": 380, "strongest_harmonic_infrared_bands_[cm⁻¹,km/mol]": [[201, 95], [316, 116], [688, 209], [922, 182], [3912, 101]], "atoms_Å": "Ge 0.000 0.000 0.000; C 1.472 -0.077 -1.245; H 2.089 -0.950 -1.033; H 2.082 0.821 -1.164; H 1.091 -0.161 -2.263; C -1.249 1.459 -0.190; H -0.729 2.409 -0.073; H -2.018 1.386 0.579; H -1.720 1.427 -1.172; O 0.567 0.141 1.684; H 1.165 -0.564 1.932; O -0.799 -1.582 -0.187; H -1.531 -1.701 0.420"}}, {"species": "GeMe2(OH)", "name": "hydroxodimethylgermanium", "formula": "C2H7GeO", "spin": "doublet", "⟨S²⟩_in_ωB97M-V": 0.752, "starts_relaxed": {"by the learned potential": 24, "by DFT, until clearly higher": 1}, "in_PBE0-D3(BJ)": {"bonds_to_the_centre": [{"ligand": "Me", "count": 1, "distances_Å": {"Ge–C": 1.967}, "bond_order": 0.91, "relaxed_force_constant_N_per_m": 225, "ligand's_intrinsic_charge_e": -0.24}, {"ligand": "Me", "count": 1, "distances_Å": {"Ge–C": 1.953}, "bond_order": 0.94, "relaxed_force_constant_N_per_m": 241, "ligand's_intrinsic_charge_e": -0.22}, {"ligand": "OH", "count": 1, "distances_Å": {"Ge–O": 1.795}, "bond_order": 0.86, "relaxed_force_constant_N_per_m": 348, "ligand's_intrinsic_charge_e": -0.43}], "angles_degrees": {"C–Ge–C": [112], "C–Ge–O": [102, 108]}, "centre's_charge_e": {"intrinsic": 0.89, "Bader": 1.33}, "centre's_intrinsic_spin_population": 0.74, "dipole_moment_D": 1.55, "highest_filled_level_eV": -5.49, "orbital_gap_eV": 3.25, "zero_point_energy_kJ_per_mol": 225.6, "entropy_at_298_K_J_per_mol_K": 360, "strongest_harmonic_infrared_bands_[cm⁻¹,km/mol]": [[265, 90], [667, 103], [838, 34], [902, 99], [3910, 62]], "atoms_Å": "Ge 0.000 0.000 0.000; C -0.221 0.458 1.900; H 0.745 0.782 2.292; H -0.944 1.268 2.003; H -0.572 -0.402 2.469; C 0.754 1.478 -1.030; H 0.078 2.332 -1.020; H 1.707 1.762 -0.578; H 0.926 1.165 -2.058; O 1.281 -1.251 -0.129; H 1.113 -2.015 0.424"}}, {"species": "OH", "name": "hydroxyl radical", "formula": "HO", "smiles": "[OH]", "spin": "doublet", "⟨S²⟩_in_ωB97M-V": 0.753}], "run_times": ["search over shapes, conformers and spins, with the learned potential OrbMol-v2, 3 runs (2 to 13 atoms): 14 to 100 s each on 4 vCPUs (AMD EPYC, Intel Xeon).", "PBE0-D3(BJ) relaxations and vibrations, in the DFT code, 3 runs (2 to 13 atoms): 5 to 210 s each on 4 vCPUs (AMD EPYC).", "single points in four functionals, with PBE0's charges and bond orders, in the DFT code, 3 runs (2 to 13 atoms): 8 to 88 s each on 4 vCPUs (AMD EPYC).", "CCSD(T) in a triple-zeta basis, and MP2 in a quadruple-zeta one, in the DFT code, 2 runs (11 to 13 atoms): 62 to 123 s each on 16 vCPUs (AMD EPYC).", "CCSD(T) in a triple-zeta basis, and MP2 in a quadruple-zeta one, in the DFT code (2 atoms): 3 s on 4 vCPUs (AMD EPYC).", "PBE0-D3(BJ) single points of the two unrelaxed fragments, in the DFT code (11 atoms): 5 s on 4 vCPUs (AMD EPYC)."]}